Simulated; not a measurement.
{"formula": "RbSr2AtO6", "space_group": "R-3", "property": "electric field gradients and quadrupole couplings", "method": {"name": "r²SCAN", "program": "dft", "known_error": "In our tests on 74 crystals, 83 quadrupole couplings of various elements lay typically 10% from the measured ones, and within 25% four times in five, though small ones can be far off."}, "notes": ["The gradients are for atoms at rest. Vzz is the tensor's principal value of largest size. A coupling is the size of eQVzz/h, for the isotope's tabulated quadrupole moment Q (Stone, IAEA, INDC(NDS)-0833, 2021).", "Spin–orbit coupling is left out, which can move the gradients at and beside At. In our tests it moved some heavy elements' by next to nothing, and Bi's in Bi₂Se₃ by over half.", "We haven't compared a gradient at At with measurement, so the known error doesn't cover it.", "The remaining notes are on the crystal's structure and ground state.", "Nearly all the compounds of At from which the hull is built are copies of like elements' compounds, so a missing competing phase is likelier than usual.", "Spin–orbit coupling, left out unless a result names it, is strong in At. In our r²SCAN tests it raised four astatides' formation energies by 0.2 eV per At atom, lowered KAtF₄'s by as much, and narrowed the astatides' gaps by up to 0.9 eV.", "The gap in r²SCAN is typically 20 to 30% too narrow, by our tests."], "values": {"sites": {"Rb": {"Vzz_1e21_V_per_m2": 3.66, "asymmetry": 0.0, "Vzz_axis": "along c", "isotope": "87Rb", "quadrupole_coupling_size_MHz": 11.8, "highest_NQR_line_MHz": 5.91}, "Sr": {"Vzz_1e21_V_per_m2": 6.28, "asymmetry": 0.0, "isotope": "87Sr", "quadrupole_coupling_size_MHz": 46.3, "highest_NQR_line_MHz": 7.72}, "At": {"Vzz_1e21_V_per_m2": -2.7, "asymmetry": 0.0}, "O": {"Vzz_1e21_V_per_m2": 14.0, "asymmetry": 0.12, "isotope": "17O", "quadrupole_coupling_size_MHz": 8.68, "highest_NQR_line_MHz": 2.6}}}, "structure": {"cell": {"a": 6.41, "c": 14.934}, "sites": [["Rb", "3a", 0, 0, 0], ["Sr", "6c", 0, 0, 0.2751], ["At", "3b", 0, 0, 0.5], ["O", "18f", 0.0041, 0.2519, 0.4201]], "relaxed_in": "r²SCAN", "starting_structure": "a guess, made by putting other elements into another crystal's structure, with its cell estimated from like compounds, by learned potentials and a fit to DFT's volumes"}, "ground_state": {"method": "r²SCAN", "program": "dft", "energy_above_hull_meV_per_atom": 21, "magnetic_order": "none"}, "run_times": {"this_property": ["r²SCAN single point with electric field gradients (10 atoms, 6×6×6 k-mesh): 18 s on 4 vCPUs (Intel Xeon)."]}}